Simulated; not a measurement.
{"what": "The least recoil energy that knocks WO off a surface, as in sputtering and in the ion step of plasma atomic layer etching", "surface": "bare W(110), then modified (added O: 9 in the cell, or 10.6 per nm²)", "kick": "It's given to the group WO, led by its W, with ligands that it shared with its neighbours, along the outward normal. All its atoms get the same velocity, whereas a real collision usually hits one. Of a recoil of the W alone, only 92% would be the motion of the group as a whole, so its threshold could be quite different.", "series": "Other records change the material, its ending, the modifier, its coverage, the kicked atoms or the angle.", "method": "Born–Oppenheimer molecular dynamics in plane-wave PAW DFT, with r²SCAN in VASP, a cutoff of 400 eV and no dipole correction. It has a shifted 2×2 mesh, Gaussian smearing of 0.2 eV, whose free energy it follows, and the PAW files O and W.", "search": "The kicked atoms are given one common velocity, and the rest start still, at 0 K. Velocity Verlet moves them on VASP's forces, with no thermostat and a time step that keeps each move under about 0.1 Å. As bonds stretch, the electrons are solved again from spin-polarised starts, and a lower state is taken. A trial near the threshold then goes back to about where that state became the lower. The energy that it still gains is added to the outward motion of the kicked atoms and their ligands. A trial ends once the leading atom has turned back, or has come clear, with whatever it carries, by 2.5 Å more than the covalent radii's sum and at least 4 Å, or by 0.8 Å less once it's over the whole slab and pulled by under 0.2 eV/Å. One that does neither in 1.6 ps or 700 steps, or that nears the slab's next image, counts as not leaving. One that is clear counts as leaving if it has energy to spare. That is its kinetic energy along the normal, less the binding that remains and the numerical drift of the total energy, of which a hot molecule, or one with atoms that weren't kicked, is charged only its rise's share. The binding comes from the slab and the fragment calculated apart, each neutral and as it stands. Kicks are tried until one that takes it off and one that doesn't lie within 6%. That assumes that a stronger kick never does less, which can fail where the atom runs into others or can take them with it. Where that seemed likely, a weaker kick was tried too.", "limits": "This is one site and one direction, and counts only the first flight. What leaves is taken to be neutral, and the electrons stay in their lowest state that was found. Their total spin is free to change, which a real flight may be too quick for, and would then cost more. There are no vibrations, which would spread the threshold, and no spin–orbit coupling, which would lower it for a heavy open-shell atom. It isn't the ion energy at which sputtering begins, since an ion passes on only part of its energy, and that has to be turned outwards.", "check_against_measurements": "Three thresholds in r²SCAN were checked against electron-beam damage. A threshold's largest part is the energy to free an atom, which was checked by 24 elements' cohesive energies, without zero-point or spin–orbit terms. In r²SCAN those are a mean of 0.36 eV (6%) off, and the differences between elements 0.51 eV (25%), of which 94% have the right sign. The three thresholds meet the marks that were set beforehand, but those differences miss theirs, of 20%, so a comparison between elemental solids is rough. W's own cohesive energy is 8.06 eV, 9.4% under the measured one (Kittel, 2005). Its bonds to other elements weren't checked.", "slab": "W₆₀O₉, over 85 Å². The slab was cut from the bulk crystal, with 5 atomic layers. The lowest 2 are held at the bulk's places. The modified layer is the lowest, in r²SCAN+rVV10 in our DFT code, of those that learned potentials proposed after 11,849 trial structures. A plasma leaves a layer that is less ordered, and often thicker. Its lattice is r²SCAN+rVV10's, from our DFT code. Its free atoms were relaxed in r²SCAN in VASP, to a largest force of 0.04 eV/Å.", "threshold_in_r²SCAN": {"eV": 16.9, "between_eV": [16.47, 17.38], "found": "as the middle of those two kicks, to within 2.7%", "the_W_leaves_just_above_it_as": "W"}, "the_kicked_atoms": {"about": "In r²SCAN, before the kick. Bonds are judged by distance, up to 1.25 times the covalent radii's sum, but none is counted between a compound's cations, and only one for an H on a non-metal. Bader's charges scatter by about 0.1 e between like atoms.", "kicked_mass_Da": 199.8, "depth_of_the_W_under_the_highest_atom_Å": 1.16, "bonds_to_the_rest_Å": {"W–W": [2.68, 2.69, 2.77, 2.77, 2.79, 2.79, 3.17, 3.17, 3.18, 3.18], "W–O": [2.06, 2.06], "O–W": [2.06, 2.06]}, "bonds_within_the_group_Å": {"W–O": [2.03]}, "in_the_way": "Going straight, a kicked W would pass 1.71 Å from O 61. They're 2.06 Å apart at rest, and their covalent radii sum to 2.28. So it probably has to squeeze past, and the threshold may not be a measure of its bonds alone.", "Bader_charges_e": {"the_kicked_W": 0.91, "the_whole_group": -0.09, "mean_of_the_atoms_that_hold_it": {"O": -1.01, "W": 0.4}}}, "frozen_removal_energy": {"about": "The energy to take the kicked atoms far away with every atom frozen, theirs and the slab's, as single points on the r²SCAN structure. The slab and the free atoms are each neutral, and each the lowest that a few starting spins led to. The other methods start from r²SCAN's electronic states, and only rVV10 has long-range dispersion. Nothing relaxes, so it's more than a desorption energy.", "eV": {"r²SCAN": 13.99, "r²SCAN+rVV10": 14.52, "PBEsol": 14.92, "RPBE": 12.01}, "the_methods": "agree that it costs energy", "spread_eV": 2.91, "spread_%_of_r²SCAN's": 20.8, "moments_in_r²SCAN_μB": {"free WO": 4, "the slab that is left": 0.0}}, "trials_in_r²SCAN": [{"kick_eV": 14.0, "outcome": "the W turned back", "after_fs": 216, "steps_calculated": 82, "highest_rise_of_the_group's_centre_Å": 3.35, "gained_by_changes_of_spin_state_eV": 0.11, "drift_of_the_total_energy_%_of_the_kick": 0.1}, {"kick_eV": 16.47, "outcome": "the W turned back", "kicked_atoms_that_the_W_left_behind": ["O"], "after_fs": 388, "steps_calculated": 146, "highest_rise_of_the_group's_centre_Å": 4.37, "drift_of_the_total_energy_%_of_the_kick": 0.8}, {"kick_eV": 17.38, "outcome": "W leaves", "kicked_atoms_that_the_W_left_behind": ["O"], "after_fs": 258, "steps_calculated": 112, "highest_rise_of_the_group's_centre_Å": 5.44, "kinetic_energy_along_the_normal_eV": 1.24, "binding_that_remains_eV": 0.33, "spare_eV": 0.94, "gained_by_changes_of_spin_state_eV": 0.12, "drift_of_the_total_energy_%_of_the_kick": -0.2}, {"kick_eV": 18.34, "outcome": "WO leaves", "after_fs": 275, "steps_calculated": 117, "highest_rise_of_the_group's_centre_Å": 5.51, "kinetic_energy_along_the_normal_eV": 1.21, "binding_that_remains_eV": 0.34, "spare_eV": 0.76, "drift_of_the_total_energy_%_of_the_kick": 1.2}, {"kick_eV": 19.89, "outcome": "WO leaves", "after_fs": 199, "steps_calculated": 90, "highest_rise_of_the_group's_centre_Å": 5.28, "kinetic_energy_along_the_normal_eV": 2.97, "binding_that_remains_eV": 0.21, "spare_eV": 2.68, "drift_of_the_total_energy_%_of_the_kick": 0.7}], "the_slowest_flight_that_left": {"about": "In r²SCAN, after the kick of 17.38 eV. The rise, the kinetic energy and the pull are along the normal, for the centre of mass of the kicked atoms with any ligands that hung on them, less any that have broken away. Their moment is that within the PAW spheres, which hold only part of it.", "columns": ["fs", "rise_Å", "kinetic_energy_eV", "the_cell's_potential_energy_eV", "pull_back_eV_per_Å", "moment_μB"], "rows": [[14.19, 0.56, 14.66, 2.26, 7.11, 0.0], [28.54, 1.07, 11.94, 4.03, 2.97, 0.0], [43.74, 1.57, 10.56, 5.6, 3.46, 0.3], [59.84, 2.06, 8.59, 6.38, 4.42, 0.15], [77.34, 2.54, 6.76, 8.17, 5.43, 1.65], [98.34, 3.0, 3.47, 11.66, 7.0, 3.21], [132.04, 3.52, 2.72, 13.63, -3.75, 4.11], [165.82, 4.02, 1.18, 13.76, 5.28, 4.35], [181.65, 4.54, 1.48, 13.76, 0.78, 4.39], [220.16, 5.01, 1.32, 14.97, 0.29, 4.48]], "hardest_pull_eV_per_Å": 7.62, "at_a_rise_of_Å": 2.83, "as_W_comes_clear": {"angle_from_the_normal_deg": 12, "kinetic_energy_of_its_sideways_motion_eV": 0.06, "kinetic_energy_of_the_slab_eV": 2.22, "largest_move_of_an_atom_of_the_slab_Å": 0.61}}, "tests_of_the_method": {"The frozen removal energy in r²SCAN on a shifted 4×4 mesh": {"eV": 14.12, "difference_eV": 0.12, "difference_%": 0.9}}, "structure": {"about": "In Å, with atoms counted from 0.", "cell": [[10.485, 0.0, 0.0], [-3.813, 8.088, 0.0], [0.0, 0.0, 24.1]], "symbols": ["W", "W", "W", "W", "W", "W", "W", "W", "W", "W", "W", "W", "W", "W", "W", "W", "W", "W", "W", "W", "W", "W", "W", "W", "W", "W", "W", "W", "W", "W", "W", "W", "W", "W", "W", "W", "W", "W", "W", "W", "W", "W", "W", "W", "W", "W", "W", "W", "W", "W", "W", "W", "W", "W", "W", "W", "W", "W", "W", "W", "O", "O", "O", "O", "O", "O", "O", "O", "O"], "positions": [[-0.477, 4.718, 2.0], [0.0, 7.414, 2.0], [1.43, 0.674, 2.0], [1.906, 3.37, 2.0], [2.383, 6.066, 2.0], [4.289, 2.022, 2.0], [4.766, 4.718, 2.0], [5.242, 7.414, 2.0], [6.672, 0.674, 2.0], [7.149, 3.37, 2.0], [-2.86, 6.066, 2.0], [-0.953, 2.022, 2.0], [0.953, 5.392, 4.235], [5.242, 0.0, 4.235], [2.86, 1.348, 4.235], [3.336, 4.044, 4.235], [3.813, 6.74, 4.235], [5.719, 2.696, 4.235], [6.196, 5.392, 4.235], [0.0, 0.0, 4.235], [8.102, 1.348, 4.235], [-1.906, 4.044, 4.235], [-1.43, 6.74, 4.235], [0.477, 2.696, 4.235], [2.385, 6.066, 6.463], [6.664, 0.687, 6.476], [4.286, 2.022, 6.463], [4.767, 4.712, 6.483], [5.24, 7.414, 6.463], [7.151, 3.37, 6.463], [-2.868, 6.079, 6.476], [1.432, 0.674, 6.463], [-0.952, 2.016, 6.483], [-0.479, 4.718, 6.463], [0.001, 7.408, 6.483], [1.898, 3.383, 6.476], [3.801, 6.767, 8.691], [8.094, 1.372, 8.713], [5.709, 2.723, 8.749], [6.186, 5.416, 8.707], [-0.01, 0.027, 8.749], [-1.918, 4.071, 8.691], [-1.438, 6.764, 8.713], [2.848, 1.375, 8.691], [0.466, 2.72, 8.707], [0.943, 5.419, 8.749], [5.232, 0.025, 8.707], [3.328, 4.068, 8.713], [5.219, 7.479, 10.914], [-1.043, 2.21, 10.946], [7.108, 3.433, 10.908], [-2.862, 6.067, 10.979], [1.389, 0.737, 10.908], [-0.5, 4.783, 10.914], [-0.09, 7.602, 10.946], [4.266, 2.087, 10.914], [1.904, 3.371, 10.979], [2.342, 6.129, 10.908], [6.67, 0.675, 10.979], [4.676, 4.906, 10.946], [0.685, 2.177, 12.134], [6.404, 4.873, 12.134], [5.451, -0.519, 12.134], [-2.113, 0.856, 12.134], [-1.16, 6.248, 12.134], [0.23, -0.485, 12.089], [3.606, 3.552, 12.134], [1.184, 4.906, 12.089], [5.949, 2.211, 12.089]], "held_atoms": [0, 1, 2, 3, 4, 5, 6, 7, 8, 9, 10, 11, 12, 13, 14, 15, 16, 17, 18, 19, 20, 21, 22, 23], "kicked_atoms": [51, 65], "direction_of_the_kick": [0, 0, 1], "moves_of_over_0.2_Å_by_the_end_of_the_trial_at_17.38_eV": {"W 49": [-0.08, 0.19, 0.18], "W 50": [-0.22, 0.11, 0.44], "W 51": [0.08, -0.34, 5.44], "W 53": [0.11, 0.27, 0.32], "O 61": [0.17, -0.09, 0.57], "O 64": [0.34, 0.09, 0.24], "O 65": [-0.04, 0.27, -0.13], "O 68": [-0.04, -0.11, 0.18]}}, "run_times": ["r²SCAN relaxation in VASP (69 atoms): 724 s on 32 vCPUs (Intel Xeon).", "single point in VASP (r²SCAN), 7 runs (67 to 69 atoms): 256 to 983 s each on 32 vCPUs (AMD EPYC, Intel Xeon).", "single points of a free atom or molecule in VASP, in several spin states (r²SCAN), 4 runs (1 to 2 atoms): 349 to 588 s each on 16 vCPUs (AMD EPYC).", "a leg of a r²SCAN trajectory in VASP, 27 runs (69 atoms): 2,902 to 10,266 s each on 32 vCPUs (AMD EPYC, Intel Xeon).", "single points in VASP (r²SCAN, r²SCAN+rVV10, PBEsol, RPBE), 2 runs (67 to 69 atoms): 507 to 520 s each on 32 vCPUs (AMD EPYC, Intel Xeon).", "single points of a free atom or molecule in VASP, in several spin states (r²SCAN, r²SCAN+rVV10, PBEsol, RPBE) (2 atoms): 387 s on 16 vCPUs (Intel Xeon).", "r²SCAN single point in VASP, with Bader's charges by critic2 (69 atoms): 244 s on 32 vCPUs (Intel Xeon)."]}